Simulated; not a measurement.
{"formula": "WSi2", "space_group": "I4/mmm", "property": "relaxed structure and ground state", "method": {"name": "PBEsol", "program": "dft", "in_general": "The crystal is relaxed with density functional theory in a plane-wave PAW code, using PBEsol, a GGA functional, with spin. DFT starts from a learned potential's guess (PET-MAD or PET-OMat) where that lies near the starting structure, and from the starting structure too where the guess goes far. A few collinear magnetic orders are tried wherever a moment survives, and the relaxation keeps the starting symmetry unless such an order lowers it. All this is at 0 K, for perfectly ordered crystals, without zero-point energy, spin–orbit coupling, a Hubbard U or long-range dispersion forces."}, "values": {"volume_Å3_per_atom": 13.36, "density_g_per_cm3": 9.94, "formation_energy_eV_per_atom": -0.448, "band_gap_eV": 0.0, "magnetic_order": "none"}, "structure": {"cell": {"a": 3.203, "c": 7.815}, "sites": [["W", "2a", 0, 0, 0], ["Si", "4e", 0, 0, 0.3346]], "relaxed_in": "PBEsol", "starting_structure": "a measured one from the Crystallography Open Database", "before_relaxation": {"space_group": "I4/mmm", "cell": {"a": 3.214, "c": 7.83}, "sites": [["W", "2a", 0, 0, 0], ["Si", "4e", 0, 0, 0.3347]]}}, "measured": ["Measured at an unlisted temperature: a = 3.214 Å and c = 7.830 Å (Materials Research Society Symposia Proceedings 646 N4.3.1, 2001; COD 1532195). The relaxed volume is 0.9% smaller. In the measured cell, the relaxed fractional coordinates put every atom within 0.01 Å of its measured place."], "notes_on_the_results": {"notes": ["Relaxed WSi₂: space group I4/mmm, 3 atoms in the primitive cell, 13.36 Å³ per atom, 9.94 g/cm³", "Neighbours: W has 10 Si at 2.61 Å and 4 W at 3.20 Å. Si has 5 Si (1 at 2.59 and 4 at 2.62 Å) and 5 W at 2.61 Å.", "Formation energy: −0.448 eV per atom, from bcc W (space group Im-3m) and Si (space group Fd-3m).", "Magnetism: no moments. No lower state came from starting with parallel spins.", "Band gap (PBEsol): none, so it is a metal. Its electrons could fill whole bands, but these overlap the next by at least 1.32 eV. The density of states at the Fermi level, averaged over about 0.1 eV, is 0.07 per eV per atom."]}, "run_times": {"this_calculation": ["PBEsol single point, 4 runs (3 atoms): from 1 s (864 k-points, light settings) to 2 s (864 k-points, spin-polarised, light settings) on 4 vCPUs (AMD EPYC), summing to 7 s.", "PBEsol relaxation, 2 runs (3 atoms, 4 steps): 5 s (972 k-points) and 9 s (5,400 k-points) on 4 vCPUs (AMD EPYC).", "PBEsol single point with band energies (3 atoms, 1,125 k-points, bands at 399 k-points): 3 s on 4 vCPUs (AMD EPYC).", "Together these used 96 vCPU-seconds."]}}